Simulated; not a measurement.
{"formula": "AgSb3S6", "space_group": "P2_1/m", "property": "Mössbauer parameters", "of": {"nucleus": "121Sb"}, "method": {"name": "r²SCAN", "program": "dft", "known_error": "In our tests its isomer shifts missed 16 measured ones by 0.5 mm/s on average, and its quadrupole couplings missed 83 measured ones of various elements, three of them Sb's, by 10% in the median."}, "notes": ["The parameters are for atoms at rest. Velocities are for the γ ray of 37.13 keV. The coupling is eQVzz, for the ground level's tabulated quadrupole moment Q of −543 mb (Stone, IAEA, INDC(NDS)-0833, 2021). A site's number counts its element's sites in the structure's order.", "The isomer shift is against InSb, from the density at the nucleus by a straight line that is fitted to the measured shifts of 16 sites. In our tests that line put InSb itself at +0.47 mm/s, and not at zero. How well it ranks similar crystals hasn't been tested.", "Spin–orbit coupling is left out, which can move the gradients at and beside Sb. In our tests it moved some heavy elements' by next to nothing, and Bi's in Bi₂Se₃ by over half."], "values": {"sites": {"Sb1": {"isomer_shift_mm_per_s": -2.19, "quadrupole_coupling_mm_per_s": -0.99, "Vzz_1e21_V_per_m2": 2.27, "asymmetry": 0.21, "Vzz_axis": "at 51° to its shortest bond (to S)"}, "Sb2": {"isomer_shift_mm_per_s": -5.53, "quadrupole_coupling_mm_per_s": 7.71, "Vzz_1e21_V_per_m2": -17.6, "asymmetry": 0.26, "Vzz_axis": "at 13° to its shortest bond (to S)"}, "Sb3": {"isomer_shift_mm_per_s": -4.92, "quadrupole_coupling_mm_per_s": 7.52, "Vzz_1e21_V_per_m2": -17.1, "asymmetry": 0.21, "Vzz_axis": "towards a neighbouring S"}}, "mean_isomer_shift_mm_per_s": -4.22}, "structure": {"cell": {"a": 9.78, "b": 3.754, "c": 13.164, "beta": 99.4}, "sites": [["Ag", "2e", 0.0238, 0.25, 0.1357], ["Sb", "2e", 0.132, 0.25, 0.6], ["Sb", "2e", 0.421, 0.25, 0.3197], ["Sb", "2e", 0.6683, 0.25, 0.9443], ["S", "2e", 0.1509, 0.25, 0.9833], ["S", "2e", 0.406, 0.25, 0.6026], ["S", "2e", 0.5118, 0.25, 0.1561], ["S", "2e", 0.7713, 0.25, 0.7855], ["S", "2e", 0.8694, 0.25, 0.2683], ["S", "2e", 0.868, 0.25, 0.547]], "relaxed_in": "r²SCAN", "starting_structure": "a calculated one from the Alexandria database"}, "ground_state": {"method": "r²SCAN", "program": "dft", "energy_above_hull_meV_per_atom": 92, "magnetic_order": "none"}, "notes_on_the_results": {"notes": ["By Löwdin's projections, Sb1's valence shell holds 1.63 s and 2.39 p electrons, of which the p orbital along the axis of Vzz holds 0.78 electrons, and the two across it 0.80 each on average; Sb2's valence shell holds 1.83 s and 2.38 p electrons, of which the p orbital along the axis of Vzz holds 0.87 electrons, and the two across it 0.76 each on average; Sb3's valence shell holds 1.81 s and 2.42 p electrons, of which the p orbital along the axis of Vzz holds 0.88 electrons, and the two across it 0.77 each on average. These counts move charge from anions to cations, so they compare only between sites with like neighbours, and to about 0.03 electron. In our tests an imbalance of under 0.2 electron followed the gradient poorly. In a few test crystals an s electron was worth about −19 mm/s of shift, and a p electron +1."]}, "run_times": {"this_property": ["r²SCAN single point with electric field gradients, 2 runs (20 atoms): 17 s (180 k-points) and 35 s (420 k-points) on 16 vCPUs (AMD EPYC).", "r²SCAN single point (20 atoms, 180 k-points): 31 s on 16 vCPUs (AMD EPYC).", "Together these used 22 vCPU-minutes."]}}